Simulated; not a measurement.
{"formula": "Ti4CN3", "space_group": "Pm-3m", "property": "dilute substitutional solute", "of": {"solute": "Ir"}, "method": {"name": "r²SCAN supercell, relaxed in a fixed cell and corrected for its strain", "program": "dft", "known_error": "In pure non-magnetic metals, plain r²SCAN missed 22 measured heats of solution by 0.13 eV on average and up to 0.5, 32 changes of volume by 0.6 Å³ and up to 3.8, with transition metals' the worst, and 18 bindings with a vacancy by 0.07 eV and up to 0.2, and all three heats at saturation were 0.3 to 0.7 eV too high; no compound was checked."}, "notes": ["One atom of Ir took the place of one of Ti or C or N in a supercell of 72 atoms that repeats every 9.5 Å, and the atoms were relaxed in the fixed cell. Each of four unlike sites was calculated.", "No site between the atoms was calculated. Each relaxation kept its starting symmetry, so a lower form with less would have been missed. Zero-point motion and the entropy of vibrations are left out.", "An element's sites are numbered in the order in which the structure lists them."], "values": {"replaces": "Ti", "site": ["Ti", "3c", 0, 0.5, 0.5], "heat_of_solution_from_its_element_eV": 3.8, "chemical_potential_of_the_replaced_atom_for_that_heat_from_its_element_eV": -2.13, "heat_of_solution_at_saturation_eV": 4.14, "change_of_volume_Å3_per_solute_atom": 1.5}, "structure": {"cell": {"a": 4.254}, "sites": [["Ti", "1a", 0, 0, 0], ["Ti", "3c", 0, 0.5, 0.5], ["C", "1b", 0.5, 0.5, 0.5], ["N", "3d", 0.5, 0, 0]], "relaxed_in": "r²SCAN", "starting_structure": "an ordered model of a disordered alloy, made by putting other elements into a structure from the Materials Project or the Crystallography Open Database and relaxing it with the learned potential PET-OMat"}, "ground_state": {"method": "r²SCAN", "program": "dft", "energy_above_hull_meV_per_atom": 5, "magnetic_order": "none"}, "notes_on_the_results": {"notes": ["Its heat of solution on Ti2 is 3.80 eV, counted from fcc Ir (space group Fm-3m). That is for the growth of the host that favours the solute most, with a chemical potential, counted from the element at 0 K, of −2.13 eV for Ti, in equilibrium with elemental C and solid Ti₆CN₅ from Alexandria. It would be 4.33 eV on Ti1, 4.48 eV on C and 4.66 eV on N, in the growth that favours each. So those differences aren't site preferences. In a growth in which the host is poorest in Ti, the Ir prefers the site of Ti2 to that of C by 1.88 eV. In a growth in which the host is poorest in C, the Ir prefers the site of C to that of N by 0.18 eV. In a growth in which the host is poorest in N, the Ir prefers the site of C to that of N by 0.18 eV. At saturation the heat on Ti2 is 4.14 eV, with chemical potentials, counted from the elements at 0 K, of −0.33 eV for Ir and −2.13 eV for Ti, in equilibrium with elemental C, solid Ti₆CN₅ from Alexandria and solid TiIr₃ from the Materials Project. That heat depends on how stable solid Ti₆CN₅ really is, for which only a predicted structure was used. The higher that is, the less dissolves.", "Relaxing moves the nearest atoms: 2 C by 0.03 Å outwards on average; 4 N by 0.01 Å outwards on average. By the cell's stress and the host's bulk modulus, each atom of Ir would swell the crystal by 1.5 Å³, or 15% of a mean atom's volume. The Ir has next to no moment."]}, "run_times": {"this_property": ["Choice of a supercell: 2 s on 16 vCPUs (AMD EPYC).", "r²SCAN single point, 11 runs: from 22 s (8 atoms, 1,944 k-points) to 3.5 min (72 atoms, 6×6×6 k-mesh) on 16 vCPUs (AMD EPYC), summing to 13 min.", "r²SCAN relaxation in a fixed cell, 8 runs (72 atoms, 3×3×3 k-mesh): from 18 s (4 steps) to 57 s (6 steps) on 16 vCPUs (AMD EPYC), summing to 4.6 min.", "Together these used 4.7 vCPU-hours.", "Its runs, timed or not, include those on the perfect crystal, but not any shared ones behind its elements' energies and its competing phases."]}}